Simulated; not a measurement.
{"formula": "RbCuHfSe3", "space_group": "P2_1/m", "property": "orbital make-up of the electronic states", "method": {"name": "r²SCAN+rVV10, with Löwdin's projections of the states", "program": "our DFT code", "known_error": "In our tests on 61 crystals, our DFT code and VASP agreed within 0.05 eV on a centre and 1 point on a share nine times in ten, but another choice of orbitals often changes a share by 10 to 60% of itself, and typically moves a centre by 0.1 eV, or by 0.3 for an early metal's d and 0.7 for a metal's p."}, "notes": ["Our DFT code projects the states on free atoms' orbitals, made orthogonal by Löwdin's method, and our own script averages over energy, so counts and shares are approximate.", "A shell's centre is the mean energy of the middle 80% of its filled states, over all its element's atoms, and its marks are the means around their 10% and 90% points. Its count includes its share of the bonds, so a formally empty shell has one too.", "Energies are from the valence-band top, and states are counted down to −12 eV, or −17 for Rb 4p, Hf 5d and Se 4p. A shell may have gaps between its marks, so its centre is a mean and needn't be a level. Weight in a distant band can pull a mark far out, and the centre too.", "The shares of the highest filled and the lowest empty state are means over any states that are degenerate with them. Those within 0.3 eV can differ, since a flatter band nearby can outweigh that state.", "The rest of the states lies in shells that aren't named, such as most elements' outer s, or in no orbital, as between the atoms. Most metals' empty p shells aren't projected on, so their neighbours' counts and shares take in part of that weight.", "These states are calculated without spin–orbit coupling, which would split Hf 5d, Rb 4p and Se 4p.", "The remaining notes are on the crystal's structure and ground state.", "r²SCAN+rVV10 puts Cu's and Ag's filled d levels too high, so such a compound's gap is typically 0.6 to 1.1 eV too narrow, and can close."], "values": {"filled_shells": {"Rb 4p": {"electrons_per_atom": 6.0, "centre_eV": -11.64, "lower_mark_eV": -11.9, "upper_mark_eV": -11.5}, "Cu 3d": {"electrons_per_atom": 9.7, "centre_eV": -2.44, "lower_mark_eV": -4.0, "upper_mark_eV": -1.1}, "Hf 5d": {"electrons_per_atom": 2.7, "centre_eV": null, "lower_mark_eV": null, "upper_mark_eV": -1.6}, "Se 4p": {"electrons_per_atom": 4.8, "centre_eV": -3.32, "lower_mark_eV": -5.1, "upper_mark_eV": -1.3}}, "shares_within_0.3_eV_of_the_valence_band_top_percent": {"Se 4p": 51, "Cu 3d": 38, "Hf 5d": 10, "the rest": 2}, "shares_within_0.3_eV_of_the_conduction_band_bottom_percent": {"Hf 5d": 74, "Se 4p": 12, "Cu 3d": 2, "the rest": 12}, "shares_of_the_highest_filled_state_percent": {"Se 4p": 56, "Cu 3d": 34, "Hf 5d": 9, "the rest": 1}, "shares_of_the_lowest_empty_state_percent": {"Hf 5d": 77, "Se 4p": 9, "Cu 3d": 1, "the rest": 13}}, "structure": {"cell": {"a": 8.905, "b": 3.88, "c": 9.626, "beta": 112.83}, "sites": [["Rb", "2e", 0.2285, 0.25, 0.2593], ["Cu", "2e", 0.0815, 0.25, 0.5991], ["Hf", "2e", 0.6892, 0.25, 0.1637], ["Se", "2e", 0.1169, 0.25, 0.8622], ["Se", "2e", 0.5302, 0.25, 0.8545], ["Se", "2e", 0.7791, 0.25, 0.4539]], "relaxed_in": "r²SCAN+rVV10", "starting_structure": "a calculated one from the Alexandria database"}, "ground_state": {"method": "r²SCAN+rVV10", "program": "our DFT code", "energy_above_hull_meV_per_atom": 0, "magnetic_order": "none"}, "notes_on_the_results": {"notes": ["Part of Hf 5d lies far down, among the s bands, which pull its lower mark down to −11.0 eV, and can pull its centre too, which comes out at −4.05 eV, so neither is given as a value.", "The highest energy at which Rb 4p holds most of the states is −11.46 eV, and the next band begins 5.65 eV above that."]}, "run_times": {"this_property": ["Our DFT code, r²SCAN+rVV10 single point with density of states (12 atoms, 128 k-points, 686-point k-mesh for the density of states): 83 s on 16 vCPUs (Intel Xeon)."]}}